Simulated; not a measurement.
{"formula": "ZrFeAl3", "space_group": "Pnma", "property": "relaxed structure and formation energy", "method": {"name": "r²SCAN", "program": "dft", "known_error": "On magnetic metals in our tests, it missed measured formation enthalpies by 0.08 eV per atom and volumes by 2% on average. Its competing phases and elements may have used any of our builds. Put on one zero, their energies agreed within 0.13 meV per atom in nine of ten, but about one magnetic run in fifty ended in another state."}, "notes": ["The hull is built from a list of measured and predicted phases of these elements, in the same method. Most of those were relaxed by a learned potential and then loosely by DFT, which in a few left the potential's cell as it was.", "In our tests the cohesive energies of 22 transition metals missed by 0.4 eV per atom on average, and a compound carries its elements' errors in proportion.", "The states at the Fermi level are averaged over about 0.1 eV.", "A label such as Al1 counts that element's sites, in the structure's order.", "The formation energy is relative to ω-Zr (lower in r²SCAN than its usual form), ferromagnetic bcc Fe and fcc Al.", "Our list of phases has no other structure of this formula, so none was compared.", "r²SCAN puts the magnetic metals Cr, Fe and Co too low in energy beside many of their compounds, so one that has been made can seem unstable, most of all where that element is among its competing phases. In our tests, the formation energies of CoSb, Co₂P, Zr₂Co, HfCo₂, FeGe, FeSi and Cr₃Si lay about 0.1 to 0.2 eV per atom above measured ones, but those of Pt's alloys with Cr or Fe (CrPt₃, FePt, FePt₃ and Fe₃Pt) lay about as far below.", "r²SCAN can give a metal moments that are too large, or that the real one lacks, and can choose the wrong order."], "structure": {"cell": {"a": 8.164, "b": 3.893, "c": 10.323}, "sites": [["Zr", "4c", 0.2027, 0.25, 0.0129], ["Fe", "4c", 0.1319, 0.25, 0.3605], ["Al", "4c", 0.0452, 0.25, 0.5856], ["Al", "4c", 0.3362, 0.25, 0.7204], ["Al", "4c", 0.4095, 0.25, 0.2936]], "relaxed_in": "r²SCAN", "before_relaxation": {"source": "a guess, made by putting other elements into a known structure and scaling its cell", "space_group": "Pnma", "cell": {"a": 7.946, "b": 3.969, "c": 10.278}, "sites": [["Zr", "4c", 0.1844, 0.25, 0.0133], ["Fe", "4c", 0.0992, 0.25, 0.3522], ["Al", "4c", 0.06, 0.25, 0.5815], ["Al", "4c", 0.3593, 0.25, 0.7161], ["Al", "4c", 0.3853, 0.25, 0.3027]]}}, "values": {"formation_energy_eV_per_atom": -0.336, "energy_above_hull_meV_per_atom": 144, "cohesive_energy_eV_per_atom": 4.56, "band_gap_eV": 0.0, "states_at_fermi_level_per_eV_per_atom": 0.4, "unenhanced_sommerfeld_coefficient_mJ_per_K2_per_mol_of_atoms": 0.95, "density_g_per_cm3": 4.62, "volume_Å3_per_atom": 16.41, "magnetic_order": "antiferromagnetic", "kind_of_order_is_decided_in_this_method": true, "net_moment_μB_per_formula_unit": 0.0, "dimensions_of_bonding": 3, "is_polar": false, "nearest_neighbours_Å": {"Fe–Al": 2.37, "Zr–Fe": 2.84}, "neighbours": {"Zr": "2 Fe at 2.84 Å and 10 Al at 2.91 to 3.35 Å", "Fe": "7 Al at 2.37 to 2.49 Å and 2 Zr at 2.84 Å", "Al1": "3 Fe (1 at 2.43 and 2 at 2.49 Å), 6 Al at 2.63 to 2.92 Å and 3 Zr (2 at 2.93 and 1 at 2.98 Å) [distorted cuboctahedron]", "Al2": "2 Fe at 2.44 Å, 6 Al at 2.63 to 2.90 Å and 3 Zr (2 at 2.91 and 1 at 3.21 Å)", "Al3": "2 Fe at 2.37 and 2.41 Å (156° apart), 6 Al (2 at 2.85, 2 at 2.90 and 2 at 2.92 Å) and 4 Zr (3 at 3.12 and 1 at 3.35 Å) [distorted cuboctahedron]"}, "shortest_distances_of_other_pairs_Å": {"Zr–Zr": 3.85, "Fe–Fe": 3.89}, "lowest_mixture_of_other_formulas": [{"formula": "ZrFe5Al7", "space_group": "Imm2", "share_of_atoms": 0.52, "formation_energy_eV_per_atom": -0.363, "structure_is_by_analogy": true}, {"formula": "ZrAl2", "space_group": "P6_3/mmc", "share_of_atoms": 0.48, "formation_energy_eV_per_atom": -0.607, "structure_is_from": "the Materials Project"}], "energy_above_that_mixture_meV_per_atom": 144}, "notes_on_the_results": {"notes": ["DFT reaches this structure both by itself and after a learned potential has taken the relaxation's first steps. No distortion of lower symmetry was looked for, except any that an order of spins or orbitals brings, so the crystal may be unstable against one."]}, "run_times": {"relaxation_and_ground_state": ["The learned potential PET-OMat, first guess at the structure, which DFT may not use (20 atoms): 11 s on 4 vCPUs (AMD EPYC).", "r²SCAN single point, 3 runs (20 atoms): from 15 s (120 k-points, light settings) to 21 s (36 k-points, spin-polarised) on 4 vCPUs (AMD EPYC), summing to 55 s.", "r²SCAN single point, 24 runs (spin-polarised): from 7 s (20 atoms, 108 k-points, light settings) to 44 s (40 atoms, 72 k-points, light settings) on 16 vCPUs (AMD EPYC), summing to 8.3 min.", "r²SCAN relaxation, 3 runs (spin-polarised): from 19 s (20 atoms, 60 k-points, 5 steps) to 48 s (40 atoms, 72 k-points, 5 steps) on 16 vCPUs (AMD EPYC), summing to 92 s.", "r²SCAN single point with band energies (40 atoms, 144 k-points, bands at 127 k-points, spin-polarised): 2.1 min on 16 vCPUs (AMD EPYC).", "Together these used 3.3 vCPU-hours."]}}